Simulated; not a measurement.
{"formula": "MgCdSe2", "space_group": "Cm", "property": "effective masses", "method": {"name": "r²SCAN+rVV10 without spin–orbit coupling or phonons, as the bare bands' conductivity masses, averaged over each edge's carriers at 300 K", "program": "The DFT code and BoltzTraP2 26.3.1", "known_error": "In our tests against HSE06 with spin–orbit coupling, r²SCAN's mean masses were 8% off for the electrons of 12 semiconductors and 13% off for the holes of nine, which were mostly too light."}, "notes": ["A carrier's mass is the harmonic mean over directions.", "The distance to the next band is the least at one k-point, among the states within 0.1 eV of the edge.", "The remaining notes are on the crystal's structure and ground state.", "The gap in r²SCAN+rVV10 is typically 20 to 30% too narrow, by our tests."], "structure": {"cell": {"a": 15.682, "b": 4.265, "c": 7.363, "beta": 117.87}, "sites": [["Mg", "2a", 0, 0, 0], ["Mg", "2a", 0.2528, 0, 0.5879], ["Cd", "2a", 0.5027, 0, 0.5003], ["Cd", "2a", 0.7496, 0, 0.081], ["Se", "2a", 0.0674, 0, 0.392], ["Se", "2a", 0.3123, 0, 0.3175], ["Se", "2a", 0.5588, 0, 0.899], ["Se", "2a", 0.814, 0, 0.8071]], "relaxed_in": "r²SCAN+rVV10", "starting_structure": "a calculated one from the Alexandria database"}, "values": {"electron_mass_mₑ": 0.18, "electron_masses_by_direction_mₑ": {"at 14° from the normal to the bc plane": 0.16, "along b": 0.18, "at 14° from c": 0.19}, "electron_density_of_states_mass_mₑ": 0.17, "effective_density_of_conduction_states_at_300_K_per_cm3": 1.8e+18, "conduction_bottom_at": "Γ", "distance_to_the_next_conduction_band_eV": 1.1, "hole_mass_mₑ": 1.3, "hole_masses_by_direction_mₑ": {"at 16° from the normal to the bc plane": 1.1, "along b": 1.1, "at 16° from c": 2.0}, "hole_density_of_states_mass_mₑ": 2.0, "effective_density_of_valence_states_at_300_K_per_cm3": 7.1e+19, "valence_top_at": "Γ", "distance_to_the_next_valence_band_eV": 0.0}, "ground_state": {"method": "r²SCAN+rVV10", "program": "dft", "energy_above_hull_meV_per_atom": 12, "magnetic_order": "none"}, "run_times": {"this_property": ["r²SCAN+rVV10 single point with band energies, 2 runs (8 atoms, 48 k-points): 15 s (bands at 35 k-points) and 23 s (bands at 72 k-points) on 4 vCPUs (AMD EPYC).", "r²SCAN+rVV10 single point with band energies, 4 runs (8 atoms, 48 k-points): from 17 s (bands at 320 k-points) to 19 s (bands at 257 k-points) on 16 vCPUs (AMD EPYC), summing to 73 s.", "BoltzTraP2, band interpolation and Boltzmann transport (8 atoms, 5 bands, 613 irreducible k-points): 38 s on 4 vCPUs (AMD EPYC).", "Together these used 25 vCPU-minutes."]}}